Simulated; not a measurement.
{"formula": "Ga2Te3", "space_group": "Cc", "property": "Seebeck coefficient against doping and temperature", "of": {"carriers": "electrons"}, "method": {"name": "Boltzmann equation at a constant relaxation time, on r²SCAN's bands with spin–orbit coupling and without rVV10", "program": "The DFT code and BoltzTraP2 26.3.1", "known_error": "In our tests on 18 doped crystals with gaps under 1 eV in r²SCAN, it missed 76 measured coefficients by 24 μV/K in the median, and nine in ten by under 100."}, "notes": ["BoltzTraP2 interpolated the bands from 472 k-points that symmetry leaves distinct, and misses further points near the edges by about 3 meV.", "Each mass is that of one parabolic band with as many electrons and the same conductivity or Seebeck coefficient. Those are of the electrons alone, and count the undoped crystal's own among them.", "The values without an axis are for grains of all orientations side by side. In so low a symmetry the axes are the conductivity's principal ones, which are found anew at each doping and temperature.", "While one sign of carrier conducts, the coefficient depends on how the relaxation time changes with energy, and not on its length. The second set of values has scattering in proportion to the density of states, which in doped crystals missed measurements by more, nearly always falling short, and sometimes had the wrong sign.", "Doping only moves the Fermi level in the static crystal's bands, which is crude at 10²¹ per cm³. Phonon drag and polarons are left out, and whether the crystal can be so doped or so heated isn't calculated.", "The remaining notes are on the crystal's structure and ground state.", "Without spin–orbit coupling, a narrow gap in r²SCAN+rVV10 of a compound of Sb, Te, Hg or Tl can be too wide as well as too narrow.", "With spin–orbit coupling a gap in r²SCAN+rVV10 is usually too narrow, so it needn't be nearer the real one than the gap without."], "caution": "Some of these results are doubtful; see the notes after them.", "structure": {"cell": {"a": 7.231, "b": 12.634, "c": 7.21, "beta": 108.83}, "sites": [["Ga", "4a", 0, 0.0866, 0], ["Ga", "4a", 0.0283, 0.2497, 0.5032], ["Te", "4a", 0.1275, 0.4176, 0.3581], ["Te", "4a", 0.1384, 0.2637, 0.8915], ["Te", "4a", 0.1697, 0.0772, 0.3873]], "relaxed_in": "r²SCAN+rVV10", "starting_structure": "a calculated one from the Materials Project"}, "values": {"net_doping_per_cm3": [1e+18, 1e+19, 1e+20, 1e+21], "seebeck_coefficient_microvolt_per_K": {"300 K": [-459, -269, -116, -49], "600 K": [-586, -390, -213, -91], "900 K": [-469, -463, -277, -123]}, "seebeck_coefficient_with_scattering_by_density_of_states_microvolt_per_K": {"300 K": [-365, -180, -53, -24], "600 K": [-482, -288, -118, -40], "900 K": [-252, -355, -177, -59]}, "seebeck_coefficient_by_axis_microvolt_per_K": {"best conducting": {"300 K": [-463, -272, -117, -47], "600 K": [-585, -390, -210, -87], "900 K": [-540, -462, -274, -119]}, "second": {"300 K": [-451, -262, -111, -50], "600 K": [-579, -384, -207, -89], "900 K": [-360, -454, -271, -118]}, "third": {"300 K": [-458, -269, -124, -55], "600 K": [-599, -404, -228, -103], "900 K": [-443, -482, -297, -138]}}, "conductivity_over_relaxation_time_1e18_per_ohm_m_s": {"300 K": [0.082, 0.81, 7.2, 52], "600 K": [0.068, 0.68, 6.3, 50], "900 K": [0.084, 0.59, 5.7, 48]}, "conductivity_over_relaxation_time_by_axis_1e18_per_ohm_m_s": {"best conducting": {"300 K": [0.14, 1.4, 12, 86], "600 K": [0.12, 1.1, 11, 82], "900 K": [0.13, 0.99, 9.5, 77]}, "second": {"300 K": [0.071, 0.69, 5.8, 40], "600 K": [0.056, 0.56, 5.1, 39], "900 K": [0.075, 0.47, 4.5, 36]}, "third": {"300 K": [0.039, 0.38, 3.4, 30], "600 K": [0.034, 0.34, 3.2, 30], "900 K": [0.046, 0.32, 3.1, 30]}}, "undoped_seebeck_coefficient_microvolt_per_K": {"600 K": -89, "900 K": -111}, "undoped_seebeck_coefficient_with_scattering_by_density_of_states_microvolt_per_K": {"600 K": 220, "900 K": 126}, "undoped_seebeck_coefficient_by_axis_microvolt_per_K": {"best conducting": {"600 K": 91, "900 K": -1}, "second": {"600 K": -507, "900 K": -346}, "third": {"600 K": 31, "900 K": -34}}, "undoped_conductivity_over_relaxation_time_1e18_per_ohm_m_s": {"600 K": 0.0021, "900 K": 0.057}, "undoped_conductivity_over_relaxation_time_by_axis_1e18_per_ohm_m_s": {"best conducting": {"600 K": 0.0033, "900 K": 0.085}, "second": {"600 K": 0.0018, "900 K": 0.051}, "third": {"600 K": 0.0012, "900 K": 0.034}}, "undoped_carriers_of_each_sign_per_cm3": {"600 K": 1.6e+16, "900 K": 5.3e+17}, "fermi_level_above_the_conduction_band_bottom_eV": {"300 K": [-0.06, 0.0, 0.09, 0.29], "600 K": [-0.2, -0.08, 0.06, 0.27], "900 K": [-0.36, -0.19, -0.01, 0.25]}, "conductivity_mass_in_electron_masses": {"300 K": [0.34, 0.35, 0.39, 0.54], "600 K": [0.41, 0.42, 0.44, 0.56], "900 K": [0.48, 0.48, 0.5, 0.59]}, "seebeck_mass_in_electron_masses": {"300 K": [0.76, 0.79, 0.94, 1.7], "600 K": [1.0, 1.0, 1.2, 1.6], "900 K": [1.2, 1.3, 1.3, 1.5]}, "highest_power_factor_over_relaxation_time_1e10_W_per_m_K2_s": {"300 K": 13, "600 K": 42, "900 K": 73}, "doping_at_that_power_factor_per_cm3": {"300 K": 6e+20, "600 K": 7e+20, "900 K": 8e+20}, "seebeck_coefficient_at_that_power_factor_microvolt_per_K": {"300 K": -63, "600 K": -105, "900 K": -137}, "with_a_coefficient_of_at_least_100_microvolt_per_K": {"highest_power_factor_over_relaxation_time_1e10_W_per_m_K2_s": {"300 K": 9.9}, "doping_at_that_power_factor_per_cm3": {"300 K": 1e+20}, "seebeck_coefficient_at_that_power_factor_microvolt_per_K": {"300 K": -101}}, "gap_of_these_bands_eV": 0.8}, "ground_state": {"method": "r²SCAN+rVV10", "program": "dft", "energy_above_hull_meV_per_atom": 0, "magnetic_order": "none"}, "notes_on_the_results": {"notes": ["The undoped crystal's own electrons and holes change the coefficient by 10 μV/K or more up to 10¹⁸ per cm³ at 900 K, and the second set's often at heavier doping and lower temperature too. Those values hang on the gap, and on giving electrons and holes the same relaxation time. r²SCAN usually makes a gap too narrow. HSE06 gives these bands a gap of 1.15 eV.", "The bands have a gap of 0.80 eV, against a gap of 0.96 eV without spin–orbit coupling.", "Within 0.3 eV of their bottom, the conduction bands have minima at a point near k = (0.35, 0.98, −0.35) (2 valleys), at Γ (one valley, 0.15 eV higher), at a point near k = (0.38, 0.88, −0.42) (2 valleys, with one spin, 0.16 eV higher), at the zone-boundary point k = (0, 1, 0) (one valley, 0.17 eV higher) and further off at other points. Here k is in the reciprocal axes of the conventional cell. Valleys with a barrier of under 15 meV between them count as one. Where the coupling parts the spins, a valley that is named for a point may lie beside it.", "The undoped values hang on the gap, and the coefficient above all on the assumption that electrons and holes have the same relaxation time. At 600 and 900 K the two sets disagree even in its sign, so the bands alone don't settle it. At 600 K they hold only for a perfect crystal, since a real one's defects can outnumber so few carriers. At 300 K the gap is too wide for the sums to give them.", "The highest power factor is sought among the dopings of 10¹⁷ to 10²¹ per cm³ that give the coefficient the carriers' own sign, and leave the Fermi level within 0.5 eV of the gap. At 300 K its coefficient is under 100 μV/K in size, so the carriers' own conduction of heat would leave a poor thermoelectric."]}, "run_times": {"this_property": ["r²SCAN single point, 2 runs (10 atoms): 14 s (36 k-points) and 27 s (5×5×5 k-mesh) on 4 vCPUs (AMD EPYC).", "r²SCAN single point with band energies (10 atoms, 36 k-points, bands at 79 k-points): 18 s on 16 vCPUs (AMD EPYC).", "r²SCAN single point with band energies, 2 runs (10 atoms, 36 k-points): 24 s (bands at 30 k-points) and 26 s (bands at 46 k-points) on 4 vCPUs (AMD EPYC).", "r²SCAN+SOC single point with band energies, 5 runs (10 atoms, 36 k-points): from 36 s (bands at 50 k-points) to 1.8 min (bands at 160 k-points) on 16 vCPUs (AMD EPYC), summing to 6.4 min.", "BoltzTraP2, band interpolation and Boltzmann transport (10 atoms, 18 bands, 472 irreducible k-points): 19 s on 4 vCPUs (AMD EPYC).", "BoltzTraP2, band interpolation and search for valleys (10 atoms, 18 bands, 472 irreducible k-points): 14 s on 4 vCPUs (AMD EPYC).", "Together these used 1.9 vCPU-hours."]}}